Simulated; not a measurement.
{"material": "amorphous Hf₀.₈Be₀.₂O₁.₈ on 4H-SiC", "family": "amorphous insulators on GaN and silicon carbide", "design": {"channel": "4H-SiC", "host": "Hf", "guest": "Be", "share": 0.2, "nitrogen": 0}, "what": "one cell of amorphous Hf₀.₈Be₀.₂O₁.₈", "formula": "Be7Hf28O63", "method": "Quenched from the melt with the learned potential PET-MAD, which also gave the vibrations, and relaxed with its cell in r²SCAN (our DFT code). The gap with vibrations is from one snapshot, so its difference from the gap at rest is noisy. A gap is at Γ. It passes over one filled level for every 20 anions, and up to as many empty ones that are spread over fewer than ten atoms. The optical permittivity is from r²SCAN in VASP.", "check_against_measurements": {"summary": "Barriers for holes were compared with 18 photoemission values from three groups, mostly of simple oxides on GaN. A change of insulator within one group's values was 0.63 eV off, against 1.03 eV for predicting no change, but among the metal oxides alone it was hardly better than predicting no change. Barriers for electrons failed the same check (1.6 eV off, no better than no change), and oxynitrides, the interface's own dipole and the other properties are unchecked.", "properties": {"barrier for holes": {"bar": "missed, with an error in a change of 0.63 eV, where 0.5 was allowed and predicting no change gives 1.03", "least_change_taken_as_resolved": "0.65 eV"}}, "failed": {"barrier for electrons": "an error in a change of 1.63 eV, against a bar of 0.50 and 1.60 for predicting no change"}}, "caveats": ["The hybrid's gaps of these glasses can miss those of real films by about 2 eV either way. Silica's is 9.9 eV against a measured 8.9 (Afanas'ev and Stesmans, 2000), and MgO's barriers on GaN are 2.3 eV for holes and 0.1 for electrons, against a measured 1.2 and 2.8 (Supardan and colleagues, 2019)."], "caution": "Some of these results are doubtful; see the notes after them.", "quench_ps": 13.8, "partly_crystallised": false, "density_g_cm3": 8.269, "optical_permittivity_zz": 3.901, "gap_ev": {"r2scan": 4.74, "hse06": 5.865, "dielectric_dependent_pbe0": 6.697, "dielectric_dependent_pbe0_with_vibrations": 6.502}, "cations": {"Be": {"anions_around": 3.143, "median_bond_angstrom": 1.553}, "Hf": {"anions_around": 6.643, "median_bond_angstrom": 2.125}}, "largest_force_left_ev_angstrom": 0.046, "structure_from_learned_potential": {"lattice_angstrom": [[10.672, 0.0, 0.0], [0.0, 10.672, 0.0], [0.0, 0.0, 10.672]], "sites_fractional": [["O", 0.8548, 0.3439, 0.8025], ["Hf", 0.88, 0.9761, 0.8324], ["O", 0.2028, 0.7089, 0.1432], ["O", 0.6212, 0.3168, 0.7635], ["Hf", 0.8051, 0.4736, 0.4765], ["Hf", 0.8781, 0.7646, 0.6013], ["O", 0.1978, 0.0085, 0.6463], ["Hf", 0.2276, 0.3406, 0.7789], ["O", 0.0201, 0.539, 0.1034], ["O", 0.7915, 0.519, 0.2964], ["Hf", 0.12, 0.372, 0.4913], ["O", 0.5982, 0.5655, 0.8433], ["O", 0.496, 0.744, 0.621], ["O", 0.2606, 0.9095, 0.0023], ["O", 0.966, 0.8047, 0.211], ["Hf", 0.7663, 0.862, 0.1445], ["Hf", 0.2719, 0.9509, 0.81], ["Hf", 0.4255, 0.6409, 0.7831], ["O", 0.6012, 0.7562, 0.081], ["Hf", 0.6958, 0.4041, 0.9072], ["O", 0.3144, 0.0427, 0.4139], ["O", 0.1005, 0.6891, 0.9224], ["Hf", 0.2089, 0.552, 0.0107], ["Be", 0.8726, 0.2505, 0.6794], ["O", 0.8651, 0.1052, 0.9726], ["O", 0.9462, 0.9295, 0.655], ["O", 0.9467, 0.7314, 0.4287], ["O", 0.4414, 0.014, 0.695], ["O", 0.3568, 0.1897, 0.1822], ["Hf", 0.9642, 0.5009, 0.7387], ["O", 0.9319, 0.3678, 0.5888], ["O", 0.7087, 0.7765, 0.3036], ["Be", 0.8997, 0.5711, 0.0266], ["O", 0.1171, 0.9957, 0.1642], ["O", 0.6215, 0.5724, 0.4527], ["O", 0.3077, 0.3335, 0.4723], ["O", 0.4174, 0.0676, 0.9433], ["O", 0.7134, 0.8498, 0.5426], ["O", 0.8278, 0.3299, 0.0404], ["Hf", 0.4907, 0.3951, 0.4793], ["Hf", 0.3844, 0.7717, 0.1228], ["Hf", 0.081, 0.8374, 0.0454], ["Be", 0.9814, 0.8498, 0.3521], ["O", 0.1838, 0.188, 0.8996], ["O", 0.0216, 0.6842, 0.7009], ["O", 0.841, 0.5621, 0.8944], ["Hf", 0.2356, 0.1079, 0.0653], ["O", 0.8043, 0.6519, 0.1065], ["Hf", 0.7104, 0.1685, 0.426], ["Hf", 0.7424, 0.1721, 0.1173], ["O", 0.138, 0.4653, 0.6562], ["O", 0.0654, 0.2062, 0.4168], ["O", 0.071, 0.2188, 0.1135], ["O", 0.0121, 0.4907, 0.3911], ["O", 0.0784, 0.4183, 0.889], ["O", 0.3129, 0.4143, 0.081], ["O", 0.6833, 0.0432, 0.7789], ["Hf", 0.0292, 0.0806, 0.576], ["Be", 0.5066, 0.0045, 0.0455], ["O", 0.5905, 0.2515, 0.9934], ["O", 0.6797, 0.3411, 0.4945], ["O", 0.4529, 0.685, 0.2659], ["Be", 0.6731, 0.8678, 0.4076], ["O", 0.4367, 0.9532, 0.1654], ["O", 0.6044, 0.4813, 0.0828], ["O", 0.6495, 0.0055, 0.0643], ["O", 0.8705, 0.8484, 0.9827], ["Be", 0.1284, 0.726, 0.7865], ["Hf", 0.4562, 0.0768, 0.3072], ["O", 0.8353, 0.1493, 0.5615], ["O", 0.073, 0.9385, 0.8733], ["O", 0.3062, 0.4986, 0.8358], ["O", 0.3853, 0.2464, 0.731], ["O", 0.8425, 0.022, 0.2048], ["Hf", 0.5967, 0.8881, 0.6922], ["O", 0.5948, 0.2081, 0.2419], ["Hf", 0.6199, 0.6061, 0.2377], ["O", 0.7673, 0.8083, 0.7719], ["Hf", 0.9479, 0.6131, 0.2592], ["O", 0.2686, 0.7723, 0.7619], ["O", 0.6213, 0.9997, 0.3791], ["O", 0.536, 0.8017, 0.8484], ["O", 0.8335, 0.2269, 0.2938], ["O", 0.963, 0.1498, 0.7567], ["Hf", 0.9798, 0.2518, 0.9396], ["Hf", 0.3302, 0.1402, 0.5708], ["Hf", 0.4748, 0.3489, 0.1378], ["Hf", 0.6969, 0.7044, 0.9203], ["O", 0.4961, 0.4398, 0.2985], ["Be", 0.5301, 0.6272, 0.5494], ["O", 0.003, 0.9788, 0.4072], ["O", 0.1598, 0.2304, 0.6275], ["O", 0.4498, 0.5209, 0.6134], ["O", 0.8187, 0.5816, 0.6281], ["Hf", 0.0001, 0.1171, 0.265], ["O", 0.3734, 0.6589, 0.977], ["Hf", 0.5388, 0.1631, 0.8171], ["O", 0.5055, 0.1915, 0.4813]]}, "structure_after_r2scan": {"lattice_angstrom": [[10.371, 0.249, 0.113], [0.249, 10.891, -0.041], [0.113, -0.041, 10.797]], "sites_fractional": [["O", 0.8556, 0.3457, 0.8032], ["Hf", 0.8755, 0.9762, 0.8292], ["O", 0.2028, 0.7151, 0.1383], ["O", 0.623, 0.3162, 0.7754], ["Hf", 0.8022, 0.4749, 0.4736], ["Hf", 0.8849, 0.7638, 0.599], ["O", 0.1976, 0.0047, 0.6424], ["Hf", 0.2286, 0.3426, 0.7767], ["O", 0.0274, 0.54, 0.1084], ["O", 0.7933, 0.5186, 0.2941], ["Hf", 0.1142, 0.3638, 0.4911], ["O", 0.605, 0.569, 0.8475], ["O", 0.5, 0.739, 0.628], ["O", 0.2665, 0.9052, 0.9919], ["O", 0.9643, 0.8065, 0.211], ["Hf", 0.7638, 0.8677, 0.1494], ["Hf", 0.267, 0.9418, 0.8039], ["Hf", 0.4276, 0.6367, 0.7858], ["O", 0.5989, 0.768, 0.079], ["Hf", 0.6941, 0.4063, 0.9159], ["O", 0.3195, 0.0464, 0.4157], ["O", 0.0945, 0.6922, 0.9265], ["Hf", 0.2122, 0.5568, 0.0107], ["Be", 0.8684, 0.2521, 0.681], ["O", 0.8594, 0.1085, 0.9636], ["O", 0.946, 0.9275, 0.6513], ["O", 0.9591, 0.7344, 0.4268], ["O", 0.438, 0.0109, 0.698], ["O", 0.3533, 0.1942, 0.1816], ["Hf", 0.9581, 0.4988, 0.737], ["O", 0.9256, 0.3644, 0.5892], ["O", 0.7096, 0.7732, 0.3044], ["Be", 0.9063, 0.5729, 0.0294], ["O", 0.1301, 0.99, 0.1642], ["O", 0.6189, 0.5753, 0.4495], ["O", 0.3061, 0.3316, 0.4704], ["O", 0.4228, 0.0737, 0.9485], ["O", 0.7125, 0.8519, 0.5412], ["O", 0.8294, 0.3282, 0.0418], ["Hf", 0.4854, 0.395, 0.4799], ["Hf", 0.3868, 0.7773, 0.1149], ["Hf", 0.0797, 0.8416, 0.0466], ["Be", 0.986, 0.8498, 0.3497], ["O", 0.1878, 0.1844, 0.8953], ["O", 0.0202, 0.6783, 0.7057], ["O", 0.846, 0.5615, 0.8999], ["Hf", 0.2444, 0.1033, 0.0616], ["O", 0.8061, 0.6554, 0.1085], ["Hf", 0.7095, 0.168, 0.4264], ["Hf", 0.7472, 0.1741, 0.1182], ["O", 0.1361, 0.4588, 0.6541], ["O", 0.0669, 0.2002, 0.4178], ["O", 0.0682, 0.2061, 0.1076], ["O", 0.0078, 0.49, 0.3953], ["O", 0.0748, 0.4127, 0.8867], ["O", 0.3086, 0.4178, 0.0857], ["O", 0.6811, 0.0379, 0.7792], ["Hf", 0.0273, 0.0774, 0.5734], ["Be", 0.506, 0.0071, 0.0481], ["O", 0.5879, 0.2572, 0.9994], ["O", 0.6791, 0.3428, 0.4873], ["O", 0.4463, 0.6944, 0.2626], ["Be", 0.6758, 0.868, 0.4066], ["O", 0.4238, 0.9602, 0.162], ["O", 0.5998, 0.4842, 0.0895], ["O", 0.6471, 0.0138, 0.0761], ["O", 0.8606, 0.851, 0.9818], ["Be", 0.1233, 0.7224, 0.7909], ["Hf", 0.4575, 0.0808, 0.3013], ["O", 0.8303, 0.1523, 0.5639], ["O", 0.0707, 0.9365, 0.8717], ["O", 0.3054, 0.4981, 0.836], ["O", 0.3925, 0.2462, 0.7262], ["O", 0.8553, 0.023, 0.1903], ["Hf", 0.5942, 0.8829, 0.6954], ["O", 0.5928, 0.214, 0.2471], ["Hf", 0.6168, 0.6075, 0.241], ["O", 0.7694, 0.806, 0.7705], ["Hf", 0.9473, 0.6163, 0.2622], ["O", 0.2637, 0.7662, 0.7609], ["O", 0.6319, 0.9992, 0.3654], ["O", 0.5307, 0.8021, 0.8504], ["O", 0.8353, 0.2202, 0.2926], ["O", 0.9593, 0.1456, 0.7522], ["Hf", 0.9831, 0.2456, 0.9335], ["Hf", 0.3342, 0.1344, 0.575], ["Hf", 0.4726, 0.3525, 0.1467], ["Hf", 0.7017, 0.7094, 0.9217], ["O", 0.4879, 0.4464, 0.3043], ["Be", 0.527, 0.625, 0.5513], ["O", 0.0001, 0.9773, 0.404], ["O", 0.1605, 0.2276, 0.6289], ["O", 0.449, 0.5208, 0.6149], ["O", 0.8196, 0.5859, 0.6206], ["Hf", 0.0074, 0.1122, 0.2651], ["O", 0.3784, 0.6553, 0.9763], ["Hf", 0.5411, 0.1669, 0.8245], ["O", 0.5091, 0.1889, 0.4828]]}, "notes_on_the_results": {"known_limit": "Against 12 measured cases on GaN and SiC, ten of this method's conduction edges were within about 0.8 eV, as often high as low. MgO's was about 3 eV too low, and that of an oxide of Al and Ti 1.5 eV too high. So a change in the barrier for electrons between insulators was no better than predicting none. "}, "run_times": ["r²SCAN and HSE06 on the channel's crystal in our DFT code (8 atoms): 8 s on 16 vCPUs (Intel Xeon).", "melt, quench and vibrations of the glass with PET-MAD, 6 runs (98 atoms): 2,570 to 3,251 s each on 4 vCPUs (AMD EPYC).", "r²SCAN relaxation of the glass in our DFT code, 6 runs (98 atoms): 114 to 414 s each on 16 vCPUs (AMD EPYC, Intel Xeon).", "levels of the glass in our DFT code, once with HSE06 and twice with dielectric-dependent PBE0, 6 runs (98 atoms): 385 to 1,327 s each on 16 vCPUs (AMD EPYC, Intel Xeon).", "melt and quench of the insulator on the channel with PET-MAD, 10 runs (278 atoms): 1,221 to 2,126 s each on 16 vCPUs (AMD EPYC).", "r²SCAN relaxation of the stack in our DFT code, 10 runs (374 atoms): 229 to 441 s each on 16 vCPUs (AMD EPYC, Intel Xeon)."]}